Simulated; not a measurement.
{"formula": "CaAg3Zn2", "space_group": "P6_3/mmc", "property": "orbital make-up of the electronic states", "method": {"name": "r²SCAN, with Löwdin's projections of the states", "program": "our DFT code", "known_error": "In our tests on 61 crystals, our DFT code and VASP agreed within 0.05 eV on a centre and 1 point on a share nine times in ten, but another choice of orbitals often changes a share by 10 to 60% of itself, and typically moves a centre by 0.1 eV, or by 0.3 for an early metal's d and 0.7 for a metal's p."}, "notes": ["Our DFT code projects the states on free atoms' orbitals, made orthogonal by Löwdin's method, and our own script averages over energy, so counts and shares are approximate.", "A shell's centre is the mean energy of the middle 80% of its filled states, over all its element's atoms, and its marks are the means around their 10% and 90% points. Its count includes its share of the bonds, so a formally empty shell has one too.", "In our tests against measurement (in arXiv:1505.05245 and arXiv:2007.11150), r²SCAN put the d states of Zn and Cd 1.6 to 3.2 eV too high.", "Energies are from the Fermi level, and states are counted down to −12 eV, or −17 for Zn 3d. A shell may have gaps between its marks, so its centre is a mean and needn't be a level. Weight in a distant band can pull a mark far out, and the centre too.", "Densities of states are of both spins, and are converged to about 5%, except beside narrow peaks and in dips. Those at the Fermi level are averaged over about 0.1 eV, so beside a steep edge they take in its tail.", "The empty d shell of Ca is projected on for the shares, and not for the counts.", "The d shell of Ca is wide enough to take in part of the neighbours' states, so its weight at the Fermi level can be too high."], "caution": "Some of these results are doubtful; see the notes after them.", "values": {"filled_shells": {"Ag 4d": {"electrons_per_atom": 9.9, "centre_eV": -5.13, "lower_mark_eV": -6.3, "upper_mark_eV": -4.3}, "Zn 3d": {"electrons_per_atom": 10.0, "centre_eV": -7.55, "lower_mark_eV": -7.7, "upper_mark_eV": -6.8}}, "states_at_the_fermi_level_per_eV_per_atom": 0.32, "mean_states_per_eV_per_atom_in_ranges_from_the_fermi_level": {"−1.5 to 0 eV": 0.33, "−0.3 to 0 eV": 0.35, "0 to 0.3 eV": 0.36, "0 to 1.5 eV": 0.35}, "shares_at_the_fermi_level_percent": {"Ca 3d": 22, "Ag 4d": 5, "the rest": 72}, "states_at_the_fermi_level_per_eV_per_atom_of_its_element": {"Ca 3d": 0.42, "Ag 4d": 0.034, "Zn 3d": 0.004}}, "structure": {"cell": {"a": 4.515, "c": 13}, "sites": [["Ca", "2b", 0, 0, 0.25], ["Ag", "2a", 0, 0, 0], ["Ag", "4f", "1/3", "2/3", 0.1174], ["Zn", "4f", "1/3", "2/3", 0.5887]], "relaxed_in": "r²SCAN", "starting_structure": "a calculated one from the Alexandria database"}, "ground_state": {"method": "r²SCAN", "program": "our DFT code", "energy_above_hull_meV_per_atom": 50, "magnetic_order": "none"}, "notes_on_the_results": {"notes": ["Within 1.5 eV of the Fermi level the density of states, per eV and atom and averaged over about 0.1 eV, is highest (0.42) at +0.90 eV. Within 1.5 eV of the Fermi level it is lowest (0.27) at −1.40 eV.", "The rest of the states lies in shells that aren't named, such as most elements' outer s, or in no orbital, as between the atoms. At the Fermi level it is so large that the named shells are a poor description. Most metals' empty p shells aren't projected on, so their neighbours' counts and shares take in part of that weight."]}, "run_times": {"this_property": ["Our DFT code, r²SCAN single point with density of states, 2 runs (12 atoms, 243 k-points, 1,445-point k-mesh for the density of states): 21 to 26 s each on 16 vCPUs (Intel Xeon).", "Of these, the runs added for the analysis of the shells (methods run: r²SCAN) used 6.9 vCPU-minutes.", "Of these, the runs added for the analysis of the Fermi level (methods run: r²SCAN) used 5.6 vCPU-minutes.", "A calculation may also rest on runs that weren't added for it."]}}